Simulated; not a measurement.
{"formula": "FePd3Pt4", "space_group": "I4/mmm", "property": "plasma frequency and Fermi velocity", "method": {"name": "r²SCAN", "program": "The DFT code and BoltzTraP2 26.3.1", "known_error": "In our tests on 28 metals, its plasma frequencies missed the measured ones by 13% in the median and were mostly too high, most of all in the magnets Fe and FeSn, at 1.7 and 2.6 times the measured."}, "notes": ["BoltzTraP2 interpolated the bands from 2669 irreducible k-points. The sums over the Fermi surface are at 300 K, without spin–orbit coupling. The plasma frequency is Drude's, unscreened. All electrons are taken to have one mean free path λ, which isn't calculated. Correlations that make electrons heavier are left out.", "These are the figures of the magnetic order that is given, and can change much with that order.", "The remaining notes are on the crystal's structure and ground state.", "r²SCAN puts the magnetic metals Cr, Fe and Co too low in energy beside many of their compounds, so one that has been made can seem unstable, most of all where that element is among its competing phases.", "r²SCAN can give a metal moments that are too large, or that the real one lacks, and can choose the wrong order."], "values": {"plasma_frequency_eV": 5.31, "rms_fermi_velocity_1e5_m_per_s": 4.91, "resistivity_times_mean_free_path_1e-16_ohm_m2": 10.3, "lowest_plasma_frequency_eV": 4.14, "highest_plasma_frequency_eV": 5.8, "resistivity_times_mean_free_path_along_best_axis_1e-16_ohm_m2": 8.79, "resistivity_times_mean_free_path_along_worst_axis_1e-16_ohm_m2": 15.4, "spin_polarisation_of_current_percent": 28}, "structure": {"cell": {"a": 3.897, "c": 15.632}, "sites": [["Fe", "2a", 0, 0, 0], ["Pd", "2b", 0, 0, 0.5], ["Pd", "4e", 0, 0, 0.2521], ["Pt", "8g", 0, 0.5, 0.1205]], "relaxed_in": "r²SCAN", "starting_structure": "a calculated one from the Alexandria database"}, "ground_state": {"method": "r²SCAN", "program": "dft", "energy_above_hull_meV_per_atom": 2, "magnetic_order": "ferromagnetic"}, "notes_on_the_results": {"notes": ["The plasma frequency is 5.80 eV in the ab plane and 4.14 along c, with a root mean square of 5.31.", "The resistivity times λ is 8.79 × 10⁻¹⁶ Ω m² in the ab plane and 15.4 along c, with a harmonic mean of 10.3.", "The mean plasma frequency is 4.25 eV for the majority spin and 3.17 eV for the minority spin, which add in squares. In these sums the two spins have 0.23 and 0.44 states per eV and atom, with root-mean-square velocities of 6.74 and 3.62 × 10⁵ m/s. With one relaxation time, the current's spin polarisation is 28%, in favour of the majority spin."]}, "run_times": {"this_property": ["r²SCAN single point with band energies, 16 runs (8 atoms, 784 k-points, spin-polarised): from 12 s (bands at 65 k-points) to 34 s (bands at 445 k-points) on 16 vCPUs, summing to 6.7 min.", "BoltzTraP2, band interpolation and Boltzmann transport, 5 runs (8 atoms): from 15 s (20 bands, 65 irreducible k-points) to 84 s (21 bands, 2,669 irreducible k-points) on 4 vCPUs (AMD EPYC), summing to 2.9 min.", "Together these used 2.0 vCPU-hours."]}}